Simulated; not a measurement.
{"formula": "Ni6GeB2", "space_group": "Immm", "property": "relaxed structure and formation energy", "method": {"name": "r²SCAN", "program": "dft", "known_error": "On alloys and other crystals with few anions or none in our tests, it missed measured formation enthalpies by 0.05 eV per atom and volumes by 1.5% on average. Its competing phases and elements may have used any of our builds. Put on one zero, their energies agreed within 0.13 meV per atom in nine of ten, but about one magnetic run in fifty ended in another state."}, "notes": ["A learned potential took the relaxation's first steps, and DFT finished it. No distortion of lower symmetry was looked for, except any that an order of spins or orbitals brings, so the crystal may be unstable against one.", "The hull is built from a list of measured and predicted phases of these elements, in the same method. Most of those were relaxed by a learned potential and then loosely by DFT, which in a few left the potential's cell as it was.", "In our tests the cohesive energies of 22 transition metals missed by 0.4 eV per atom on average, and a compound carries its elements' errors in proportion.", "The states at the Fermi level are averaged over about 0.1 eV.", "A label such as Ni1 counts that element's sites, in the structure's order.", "The formation energy is relative to ferromagnetic fcc Ni, diamond Ge and α-rhombohedral B.", "Our list of phases has no other structure of this formula, so none was compared."], "structure": {"cell": {"a": 6.68, "b": 6.86, "c": 7.583}, "sites": [["Ni", "8l", 0, 0.2039, 0.2408], ["Ni", "8m", 0.3113, 0, 0.327], ["Ni", "8n", 0.2962, 0.1885, 0], ["Ge", "2a", 0, 0, 0], ["Ge", "2c", 0.5, 0.5, 0], ["B", "4g", 0, 0.352, 0], ["B", "4j", 0.5, 0, 0.1202]], "relaxed_in": "r²SCAN", "before_relaxation": {"source": "a calculated one from the Alexandria database", "space_group": "Immm", "cell": {"a": 6.762, "b": 6.942, "c": 7.647}, "sites": [["Ni", "8l", 0, 0.2039, 0.2404], ["Ni", "8m", 0.3116, 0, 0.3264], ["Ni", "8n", 0.2955, 0.1885, 0], ["Ge", "2a", 0, 0, 0], ["Ge", "2c", 0.5, 0.5, 0], ["B", "4g", 0, 0.354, 0], ["B", "4j", 0.5, 0, 0.1187]]}}, "values": {"formation_energy_eV_per_atom": -0.239, "energy_above_hull_meV_per_atom": 45, "cohesive_energy_eV_per_atom": 5.15, "band_gap_eV": 0.0, "states_at_fermi_level_per_eV_per_atom": 0.55, "unenhanced_sommerfeld_coefficient_mJ_per_K2_per_mol_of_atoms": 1.3, "density_g_per_cm3": 8.53, "volume_Å3_per_atom": 9.65, "magnetic_order": "none", "dimensions_of_bonding": 3, "is_polar": false, "nearest_neighbours_Å": {"B–B": 1.82, "Ni–B": 2.01, "Ni–Ge": 2.3}, "neighbours": {"Ni1": "2 B at 2.09 and 2.29 Å, 2 Ge at 2.30 and 2.41 Å and 8 Ni at 2.45 to 2.69 Å", "Ni2": "3 B (1 at 2.01 and 2 at 2.08 Å), 8 Ni at 2.45 to 2.62 Å and 1 Ge at 2.46 Å", "Ni3": "3 B (2 at 2.09 and 1 at 2.27 Å), 2 Ge at 2.36 and 2.53 Å and 10 Ni at 2.50 to 2.80 Å", "Ge1": "8 Ni (4 at 2.30 and 4 at 2.36 Å) and 2 B at 2.41 Å", "Ge2": "12 Ni (4 at 2.41, 4 at 2.46 and 4 at 2.53 Å) [icosahedron]", "B1": "1 B at 2.03 Å, 8 Ni (4 at 2.08, 2 at 2.09 and 2 at 2.27 Å) and 1 Ge at 2.41 Å", "B2": "1 B at 1.82 Å and 8 Ni (2 at 2.01, 4 at 2.09 and 2 at 2.29 Å)"}, "shortest_distances_of_other_pairs_Å": {"Ge–Ge": 3.79}, "lowest_mixture_of_other_formulas": [{"formula": "Ni2B", "space_group": "I4/mcm", "share_of_atoms": 0.5, "formation_energy_eV_per_atom": -0.288, "structure_is_from": "the Materials Project"}, {"formula": "Ni6Ge2B", "space_group": "P-62m", "share_of_atoms": 0.5, "formation_energy_eV_per_atom": -0.281, "structure_is_from": "the Materials Project"}], "energy_above_that_mixture_meV_per_atom": 45}, "notes_on_the_results": {"notes": ["The relaxed crystal is itself among the listed phases, one from Alexandria.", "No lower state came from starting with parallel or opposed spins."]}, "run_times": {"relaxation_and_ground_state": ["The learned potential PET-OMat, first guess at the structure, which DFT may not use (18 atoms): 10 s on 4 vCPUs (AMD EPYC).", "r²SCAN single point, 11 runs: from 20 s (18 atoms, 4×4×4 k-mesh, spin-polarised) to 2.3 min (18 atoms, 192 k-points, spin-polarised, light settings) on 4 vCPUs, summing to 8.6 min.", "r²SCAN relaxation (18 atoms, 6×6×6 k-mesh, 6 steps): 24 s on 4 vCPUs (Intel Xeon 6975P-C).", "r²SCAN single point with band energies (18 atoms, 256 k-points, bands at 244 k-points): 15 s on 16 vCPUs (AMD EPYC).", "Together these used 41 vCPU-minutes."]}}